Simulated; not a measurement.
{"fragment": "CH2CHCHC", "formula": "C4H4", "face": "Rh(111)", "about": "Part of a network of reactions for the thermal atomic layer deposition of Rh on itself. The slab was cut from the crystal at rev-vdW-DF2's lattice (a = 3.811 Å), and is 6.6 Å thick, with its lowest 50% of atoms held. In rev-vdW-DF2's tests of this slab with Cl, CO and an adatom, a finer k-mesh than the energies' moved an energy of adsorption by up to 0.01 eV (0.6%), a wider cell (where the site was the same) by 0.04 eV (2.1%), and more held layers by 0.06 eV (3.0%), where the percentages are of those energies' mean size. The clean slab has no moment in rev-vdW-DF2, but r²SCAN+rVV10 has a magnetic state that is 3 meV an atom lower, which isn't used.", "method": "Plane-wave PAW DFT. rev-vdW-DF2 made the structures and vibrations, from starts that learned potentials proposed, and r²SCAN+rVV10, optB88-vdW and RPBE are single points on those structures. optB88-vdW is close kin to rev-vdW-DF2, so their agreement shows little, and RPBE has no dispersion, so it binds large fragments too weakly. A star marks what is adsorbed. Each fragment is alone in its cell on a clean face, where a film that grows is crowded and rough. Energies are electronic, with no zero-point energy unless they say so. The slab is Rh64, with its lowest 32 atoms held, in a cell of 1.01 nm² by 25 Å, with a dipole correction. Its k-mesh is 2×2 shifted for structures and 3×3 shifted for energies, which are extrapolated from a Gaussian smearing of 0.2 eV. Each energy had a search for lower electronic states. rev-vdW-DF2's also tested for a magnet, and the other methods have spin only where it found one. Free molecules and solids were relaxed in rev-vdW-DF2 too, in cells and meshes of their own, and each method has one cutoff for them and the slab. Atoms count as bonded within 1.22 times the sum of their covalent radii plus 0.1 Å, and hollows of different stacking aren't told apart. Wavenumbers are with the slab held still, so by the reduced mass the stretch of a bond to one of its atoms is too low, by up to about half where that atom is much the lighter.", "search": "The learned potential PET-MAD relaxed 112 starts, which were made by docking it at random sites. It then tried 64 changes to the lowest. Another learned potential relaxed 144 more starts. DFT relaxed 5 of the proposed structures.", "known_errors": ["Against 9 binding energies of H, O and small molecules on Ru, Rh and Ir, derived from measurements, the mean absolute error was 0.33 eV (29% of the mean size) in rev-vdW-DF2, 0.49 (43%) in r²SCAN+rVV10, 0.33 (29%) in optB88-vdW and 0.29 (25%) in RPBE. In rev-vdW-DF2, all of them were too strong. RPBE's error is mostly that of NH₃ and two alkanes, which it binds too weakly or not at all. In rev-vdW-DF2, 7 differences between them of over 0.2 eV (0.61 on average) were 25% off, and 100% had the right sign. So rev-vdW-DF2 missed our pass mark (0.2 eV and 25%, with differences under 50% off and 85% right in sign). Trends between faces are barely tested. No measured case had a halogen, a precursor or a large ligand, or was on Mo or a compound.", "A random 75 early fragments were searched again, about three times as hard and from another seed. In rev-vdW-DF2 that found a state over 0.1 eV lower (3% of a mean formation energy) in 6 of them, by at most 0.8 eV. The larger ones among them had had about 50 to 65 starts on PET-MAD, where later ones have 112."], "first_starts_that_became_something_else_on_PET-MAD": {"cyclo[CH(C)CH2CH]*": 1}, "formation_energy_eV": {"reaction": "4 CH4(g) → CH2CHCHC* + 6 H2(g)", "rev-vdW-DF2": 3.21, "r²SCAN+rVV10": 3.48, "optB88-vdW": 3.3, "RPBE": 4.74, "range": "1.53 eV, 42% of their mean size (0.27 eV without RPBE)", "signs": "agree"}, "in_rev-vdW-DF2": {"bonded": "C to 3 Rh; C to 1 Rh (×3)", "bonds_to_the_slab_Å": {"C1–Rh(s)": [1.96, 1.98, 2.05], "C2–Rh(s)": [2.17], "C4–Rh(s)": [2.27], "C6–Rh(s)": [2.15]}, "own_bonds_Å": {"C1–C2": 1.43, "C2–H3": 1.1, "C2–C4": 1.47, "C4–H5": 1.1, "C4–C6": 1.42, "C6–H7": 1.09, "C6–H8": 1.1}, "bader_charge_e": -0.34, "bader_charges_e": {"C1": -0.34, "C2": -0.06, "H3": 0.07, "C4": -0.06, "H5": 0.05, "C6": -0.09, "H7": 0.05, "H8": 0.05}, "work_function_eV": {"clean": 5.43, "with_it": 4.8}, "d_band_centre_of_the_bonded_atoms_when_clean_eV": -1.77, "largest_move_of_a_slab_atom_Å": 0.24, "wavenumbers_cm-1": "107 166 249 316 386 448 471 501 646 727 788 859 909 930 1040 1138 1205 1317 1359 1436 2988 3024 3036 3083", "poses_and_their_eV_above_it_on_the_structures_mesh": [["C to 3 Rh; C to 1 Rh (×3)", 0.0], ["C to 3 Rh; C to 1 Rh (×3)", 0.05], ["C to 3 Rh; C to 1 Rh (×3)", 0.1], ["C to 3 Rh; C to 1 Rh (×2); C to 2 Rh", 0.34], ["C to 3 Rh; C to 1 Rh", 0.56]], "structure_Å": "C1 0.00 0.00 1.24; C2 -1.10 -0.33 2.09; H3 -1.05 -1.22 2.74; C4 -2.25 0.56 2.27; H5 -3.14 0.06 2.67; C6 -2.24 1.98 2.28; H7 -3.10 2.49 2.73; H8 -1.28 2.51 2.37; Rh(s) 1.39 -0.88 0.14; Rh(s) 0.05 1.54 0.04; Rh(s) -1.37 -0.91 0.02; Rh(s) -2.70 1.48 0.24"}, "run_times": ["a search for a fragment's poses with the learned potential PET-MAD (72 atoms): 401 s on 16 vCPUs (AMD EPYC).", "relaxations with a learned potential, and not DFT (72 atoms): 15 s on one shared H100.", "rev-vdW-DF2 relaxation of a slab, 6 runs (64 to 72 atoms): 27 to 108 s each on 16 vCPUs (AMD EPYC).", "rev-vdW-DF2 single point on a slab, with a search for lower electronic states, 3 runs (64 to 72 atoms): 18 to 410 s each on 16 vCPUs (AMD EPYC).", "r²SCAN+rVV10 single point on a slab, with a search for lower electronic states, 2 runs (64 to 72 atoms): 101 to 228 s each on 16 vCPUs (AMD EPYC).", "optB88-vdW single point on a slab, with a search for lower electronic states, 2 runs (64 to 72 atoms): 40 to 56 s each on 16 vCPUs (AMD EPYC).", "RPBE single point on a slab, with a search for lower electronic states, 2 runs (64 to 72 atoms): 29 to 40 s each on 16 vCPUs (AMD EPYC).", "rev-vdW-DF2 force constants of an adsorbate by finite differences in the DFT code, 2 runs (72 atoms): 500 to 507 s each on 16 vCPUs (AMD EPYC)."]}